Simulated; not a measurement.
{"fragment": "Al(CH3CH(CH2)CH3)2(CH2CHCH2)", "formula": "AlC11H23", "abbreviations": {"CH3CH(CH2)CH3": "isobutyl, C4H9"}, "face": "NiAl(110)", "about": "Part of a network of reactions for the thermal atomic layer deposition of NiAl on itself. The slab was cut from the crystal at rev-vdW-DF2's lattice (a = 2.881 Å), and is 6.2 Å thick, with its lowest 50% of atoms held and Al and Ni outermost. In rev-vdW-DF2 it had the lowest surface energy of 8 endings of 5 low-index faces that aren't polar, each in its smallest cell, at chemical potentials midway between those of the film's equilibria with its two neighbouring solids. In rev-vdW-DF2's tests of this slab with Cl, CO and an adatom, a finer k-mesh than the energies' moved an energy of adsorption by up to 0.02 eV (1.2%), a wider cell (where the site was the same) by 0.01 eV (1.1%), and more held layers by 0.04 eV (2.9%), where the percentages are of those energies' mean size.", "method": "Plane-wave PAW DFT. rev-vdW-DF2 made the structures and vibrations, from starts that learned potentials proposed, and r²SCAN+rVV10, optB88-vdW and RPBE are single points on those structures. optB88-vdW is close kin to rev-vdW-DF2, so their agreement shows little, and RPBE has no dispersion, so it binds large fragments too weakly. A star marks what is adsorbed. Each fragment is alone in its cell on a clean face, where a film that grows is crowded and rough. Energies are electronic, with no zero-point energy unless they say so. The slab is Al56Ni56, with its lowest 56 atoms held, in a cell of 1.64 nm² by 25 Å, with a dipole correction. Its k-mesh is 2×2 shifted for structures and 3×3 for energies, which are extrapolated from a Gaussian smearing of 0.2 eV. Each energy had a search for lower electronic states. rev-vdW-DF2's also tested for a magnet, and the other methods have spin only where it found one. Free molecules and solids were relaxed in rev-vdW-DF2 too, in cells and meshes of their own, and each method has one cutoff for them and the slab. Atoms count as bonded within 1.22 times the sum of their covalent radii plus 0.1 Å, and hollows of different stacking aren't told apart. Wavenumbers are with the slab held still, so by the reduced mass the stretch of a bond to one of its atoms is too low, by up to about half where that atom is much the lighter.", "search": "The learned potential PET-MAD relaxed 112 starts, which were made by docking it at random sites. It then tried 96 changes to the lowest. Another learned potential relaxed 144 more starts. DFT relaxed 5 of the proposed structures. Its state came from none of those searches' starts, but from a second search or a saddle's descent.", "known_errors": ["Against 9 binding energies of H, O and small molecules on Ru, Rh and Ir, derived from measurements, the mean absolute error was 0.33 eV (29% of the mean size) in rev-vdW-DF2, 0.49 (43%) in r²SCAN+rVV10, 0.33 (29%) in optB88-vdW and 0.29 (25%) in RPBE. In rev-vdW-DF2, all of them were too strong. RPBE's error is mostly that of NH₃ and two alkanes, which it binds too weakly or not at all. In rev-vdW-DF2, 7 differences between them of over 0.2 eV (0.61 on average) were 25% off, and 100% had the right sign. So rev-vdW-DF2 missed our pass mark (0.2 eV and 25%, with differences under 50% off and 85% right in sign). Trends between faces are barely tested. No measured case had a halogen, a precursor or a large ligand, or was on Mo or a compound.", "In all 26 whole reactions that were checked against tabulated enthalpies (of metal halides, carbonyls and RuO₄), all four methods put the way from the gaseous precursor to the film too far uphill, by a mean 1.6 to 1.9 eV a molecule (47% to 57% of the mean size). Their spread doesn't show this error, and how it's shared among the steps is unknown.", "A random 75 early fragments were searched again, about three times as hard and from another seed. In rev-vdW-DF2 that found a state over 0.1 eV lower (3% of a mean formation energy) in 6 of them, by at most 0.8 eV. The larger ones among them had had about 50 to 65 starts on PET-MAD, where later ones have 112."], "first_starts_that_became_something_else_on_PET-MAD": {"Al(CH3CH(CH2)CH3)(CH2CHCH2)* + CH3CH(CH2)CH3*": 3, "Al(CH3CH(CH2)CH3)2* + CH2CHCH2*": 2, "Al(CH3CH(CH2)CH3)2(CH2CHCH)* + H*": 1}, "adsorption_energy_eV": {"reaction": "Al(CH3CH(CH2)CH3)2(CH2CHCH2)(g) → Al(CH3CH(CH2)CH3)2(CH2CHCH2)*", "rev-vdW-DF2": -1.59, "r²SCAN+rVV10": -1.83, "optB88-vdW": -1.55, "RPBE": 0.26, "range": "2.09 eV, 160% of their mean size (0.28 eV without RPBE)", "signs": "differ, but only by RPBE's"}, "formation_energy_eV": {"reaction": "Al(solid) + 11 CH4(g) → Al(CH3CH(CH2)CH3)2(CH2CHCH2)* + 10.5 H2(g)", "rev-vdW-DF2": 6.89, "r²SCAN+rVV10": 7.61, "optB88-vdW": 6.69, "RPBE": 10.4, "range": "3.71 eV, 47% of their mean size (0.92 eV without RPBE)", "signs": "agree"}, "desorption": {"about": "Whole, by detailed balance with an ideal gas, assuming that every collision sticks with no barrier, on 15 sites a nm². It may react sooner. The adsorbate's atoms vibrate harmonically on a rigid slab, with imaginary modes and those under 50 cm⁻¹ raised to that, which understates the entropy of what is loosely bound.", "°C": [200, 300, 400], "rev-vdW-DF2_zero_point_change_on_adsorbing_eV": -0.02, "free_energy_of_adsorption_at_10_Pa_eV": {"rev-vdW-DF2": [-0.13, 0.18, 0.48], "r²SCAN+rVV10": [-0.37, -0.06, 0.24], "optB88-vdW": [-0.08, 0.22, 0.52]}, "log10_rate_constant_per_s": {"rev-vdW-DF2": [2.4, 5.3, 7.3], "r²SCAN+rVV10": [-0.1, 3.2, 5.5], "optB88-vdW": [2.9, 5.7, 7.6], "range": [3.0, 2.5, 2.1]}, "unbound_at_this_structure_or_too_weakly_bound_for_a_rate_in": ["RPBE"]}, "in_rev-vdW-DF2": {"bonded": "Al to 2 Al and 2 Ni; C to 1 Ni (×3)", "bonds_to_the_slab_Å": {"Al1–Ni(s)": [2.46, 2.64], "Al1–Al(s)": [2.93, 3.04], "C28–Ni(s)": [2.07], "C31–Ni(s)": [2.18], "C33–Ni(s)": [2.08]}, "own_bonds_Å": {"Al1–C2": 2.01, "C2–C5": 1.53, "C5–C7": 1.53, "C5–C11": 1.53, "Al1–C15": 2.03, "C15–C18": 1.54, "C18–C20": 1.53, "C18–C24": 1.53, "Al1–C28": 2.52, "C28–C31": 1.48, "C31–C33": 1.42}, "bader_charge_e": -0.01, "bader_charges_e": {"Al1": 2.0, "C2": -0.65, "C5": 0.08, "C7": 0.02, "C11": 0.02, "C15": -0.67, "C18": 0.08, "C20": 0.02, "C24": 0.02, "C28": -0.28, "C31": -0.14, "C33": -0.17}, "work_function_eV": {"clean": 4.87, "with_it": 4.43}, "d_band_centre_of_the_bonded_atoms_when_clean_eV": -1.54, "largest_move_of_a_slab_atom_Å": 0.35, "wavenumbers_cm-1": "10 35 40 44 61 70 75 86 99 123 128 148 162 177 190 213 231 238 261 269 274 315 341 354 369 381 412 415 420 482 568 588 623 647 667 730 801 807 865 891 896 897 916 929 932 937 941 981 997 1003 1044 1052 1109 1138 1140 1156 1158 1164 1179 1180 1214 1271 1281 1293 1301 1339 1344 1345 1361 1365 1379 1387 1397 1427 1429 1434 1435 1444 1445 1448 1450 1451 2728 2838 2866 2868 2870 2903 2906 2915 2918 2921 2927 2954 2971 2975 2982 2985 2986 2990 2993 2994 2996 2999 3094", "poses_and_their_eV_above_it_on_the_structures_mesh": [["Al to 2 Al and 2 Ni; C to 1 Ni (×3)", 0.0], ["Al to 2 Al and 2 Ni; C to 1 Ni (×2); C to 1 Al", 0.12], ["Al to 1 Ni; C to 1 Ni", 0.3]], "structure_Å": "Al1 0.00 0.00 2.05; C2 1.14 -1.22 3.17; H3 0.66 -1.21 4.17; H4 1.08 -2.27 2.81; C5 2.62 -0.84 3.33; H6 3.09 -0.83 2.32; C7 2.80 0.56 3.92; H8 3.87 0.80 4.04; H9 2.32 0.63 4.91; H10 2.36 1.33 3.27; C11 3.40 -1.89 4.13; H12 3.31 -2.89 3.66; H13 3.01 -1.97 5.16; H14 4.47 -1.64 4.19; C15 -0.83 1.54 3.06; H16 -0.80 2.45 2.43; H17 -0.09 1.75 3.86; C18 -2.23 1.44 3.70; H19 -2.93 0.97 2.97; C20 -2.22 0.59 4.98; H21 -1.80 -0.41 4.82; H22 -1.60 1.08 5.75; H23 -3.23 0.48 5.39; C24 -2.80 2.84 4.01; H25 -3.80 2.77 4.45; H26 -2.87 3.44 3.08; H27 -2.14 3.37 4.71; C28 -1.86 -1.70 2.09; H29 -1.31 -2.61 2.40; H30 -1.71 -0.95 2.89; C31 -3.31 -1.95 2.01; H32 -3.96 -1.10 2.26; C33 -3.89 -3.24 2.08; H34 -3.26 -4.07 2.39; H35 -4.93 -3.33 2.40; Al(s) -1.49 1.41 -0.05; Al(s) 0.94 -1.98 -0.05; Ni(s) 0.88 0.54 -0.19; Ni(s) -1.43 -1.15 0.15; Ni(s) -3.84 -2.77 0.06"}, "doubts": ["Some of these results are doubtful; see the notes after them."], "notes_on_the_results": {"doubts": ["In DFT 2 of its 5 starts didn't stay whole, and the lowest of those became Al(CH3CH(CH2)CH3)2* + CH2CHCH2*, so this minimum may be a high and short-lived one, whose energy is no guide to how strongly the face binds it."]}, "run_times": ["a search for a fragment's poses with the learned potential PET-MAD (147 atoms): 2,003 s on 16 vCPUs (AMD EPYC).", "relaxations with a learned potential, and not DFT (147 atoms): 51 s on one shared H100.", "rev-vdW-DF2 relaxation of a slab, 6 runs (112 to 147 atoms): 39 to 1,002 s each on 16 vCPUs (AMD EPYC, Intel Xeon).", "rev-vdW-DF2 single point on a slab, with a search for lower electronic states, 3 runs (112 to 147 atoms): 30 to 788 s each on 16 vCPUs (AMD EPYC, Intel Xeon).", "r²SCAN+rVV10 single point on a slab, with a search for lower electronic states, 2 runs (112 to 147 atoms): 181 to 293 s each on 16 vCPUs (AMD EPYC).", "optB88-vdW single point on a slab, with a search for lower electronic states, 2 runs (112 to 147 atoms): 49 to 111 s each on 16 vCPUs (AMD EPYC).", "RPBE single point on a slab, with a search for lower electronic states, 2 runs (112 to 147 atoms): 39 to 69 s each on 16 vCPUs (AMD EPYC).", "rev-vdW-DF2 force constants of an adsorbate by finite differences in the DFT code, 6 runs (147 atoms): 825 to 3,819 s each on 16 vCPUs (AMD EPYC, Intel Xeon)."]}